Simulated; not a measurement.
{"material": "amorphous Al₇₄Sr₂₆ oxide", "family": "amorphous high-κ oxides", "design": {"base": "Al", "second": "Sr", "second_percent": 26, "third": null, "third_percent": 0, "fourth": null, "fourth_percent": 0, "nitrogen": 0}, "nominal_atomic_percent": {"Al": 31.22, "O": 57.81, "Sr": 10.97}, "method": "One cell of this glass, which learned potentials quenched from the melt and DFT then relaxed. One cell's values scatter about the glass's. Springs kept the hot anions from pairing. So fast a quench leaves more disorder than a real glass has, and the composition may really crystallise or unmix. VASP then calculated the cells in r²SCAN+rVV10 at one k-point, without spin. A cell counts as relaxed if no force is over 0.15 eV/Å. A learned potential proposes how the ions follow a strain or a field, and directions in which it slides are pinned. That can leave one cell's modulus a fifth too high. The moduli are Voigt's averages, an upper bound. Neighbours are counted within 1.32 times the cation's usual distance to its three nearest anions, and their means are over the cations. The mean bond length averages each kind of bond's median. The formation energy is from the elements' crystals and molecules, whose runs had their own cutoff and k-meshes, with no correction. The electrons' responses are plain r²SCAN's. The spectrum is of independent electrons on a finer mesh, with the empty bands raised by HSE06's shift. Tauc's line is fitted where α is 30,000 to 200,000 per cm, and no gap is given where it ends well below the cells' lowest transitions. The index is at 633 nm, from ε∞ in a finite field, with that spectrum's dispersion.", "check_against_measurements": {"summary": "Against measurements on dense films and bulk glasses of oxides and oxynitrides, this method's mean error, and its root-mean-square error in a change, were: density 1% low and 5% (45 cases); Young's modulus 18% low and 21% (29 cases); index 1% high and 3% (34 cases); dielectric constant κ 3% low and 37% (76 cases); Tauc gap 13% low and 23% (31 cases, and 1 with no value). Over amorphous materials of all sorts, they were 1% high and 2% for 50 bond lengths, and 1% high and 13% for 53 coordination numbers. No formation energy or thermal conductivity was compared.", "properties": {"density": {"bar": "met", "least_change_taken_as_resolved": "12%"}, "Young's modulus": {"bar": "missed, with an error in a change of 21% (23% among films), against a bar of 11% and 64% for predicting no change", "least_change_taken_as_resolved": "26%"}, "refractive index": {"bar": "missed, with an error in a change of 4.1% among films, against a bar of 3.5% and 19% for predicting no change", "least_change_taken_as_resolved": "7%"}, "dielectric constant κ": {"bar": "missed, with an error in a change of 37% (45% among films), against a bar of 15% and 90% for predicting no change", "least_change_taken_as_resolved": "57%"}, "Tauc gap": {"bar": "missed, with an error in a change of 23%, against a bar of 9% and 39% for predicting no change", "least_change_taken_as_resolved": "26%"}, "mean bond length": {"bar": "missed, with an error in a change of 2.7% among films, against a bar of 2% and 22% for predicting no change", "least_change_taken_as_resolved": "4%"}, "mean coordination number": {"bar": "missed, with an error in a change of 13% (15% among films), against a bar of 10% and 69% for predicting no change", "least_change_taken_as_resolved": "17%"}}}, "atoms_in_the_cell": {"Al": 32, "O": 59, "Sr": 11}, "density_g_per_cm3": 3.406, "youngs_modulus_gpa": 103.611, "mean_coordination": 4.884, "mean_bond_length_angstrom": 2.058, "formation_energy_ev_per_atom": -3.23, "bulk_modulus_gpa": 87.347, "shear_modulus_gpa": 39.78, "failures": [], "structure_from_the_learned_potential": {"cubic_cell_side_angstrom": 11.055, "positions_angstrom": {"Al": [[4.986, 6.036, 0.776], [1.204, 2.982, 8.844], [10.682, 0.511, 5.43], [0.232, 7.632, 4.644], [1.452, 0.117, 7.795], [3.704, 4.427, 7.499], [9.53, 5.541, 3.241], [1.359, 8.402, 9.788], [5.68, 1.892, 6.17], [8.172, 1.482, 6.722], [0.02, 8.743, 6.934], [3.158, 2.347, 6.056], [7.935, 4.335, 5.975], [0.294, 1.654, 3.313], [9.466, 2.902, 1.22], [4.975, 7.906, 3.668], [10.565, 0.88, 10.225], [4.316, 9.685, 10.753], [4.872, 1.32, 0.492], [3.166, 7.517, 6.336], [9.322, 8.954, 9.401], [0.81, 5.308, 9.786], [2.219, 1.192, 0.858], [5.797, 10.481, 2.3], [10.166, 7.071, 0.519], [9.221, 3.426, 8.799], [3.656, 6.769, 9.684], [3.785, 9.352, 8.037], [6.526, 5.926, 4.793], [6.846, 3.4, 10.889], [3.693, 4.11, 10.63], [3.464, 5.351, 4.576]], "O": [[3.097, 8.402, 10.632], [6.616, 0.622, 6.936], [5.483, 1.159, 2.138], [10.06, 4.114, 2.362], [9.36, 6.912, 2.099], [0.902, 8.5, 3.334], [10.993, 2.229, 4.962], [3.753, 9.263, 6.317], [9.974, 8.381, 5.615], [3.223, 5.688, 6.385], [0.773, 0.447, 0.321], [2.722, 3.619, 4.924], [5.421, 4.351, 0.44], [7.24, 2.706, 5.671], [0.717, 1.309, 8.883], [10.861, 5.965, 4.31], [3.907, 7.581, 8.092], [8.945, 0.487, 5.517], [7.417, 10.209, 2.897], [2.088, 9.752, 8.623], [0.417, 8.283, 0.288], [4.582, 9.532, 3.147], [3.545, 0.069, 0.473], [6.835, 5.589, 6.502], [3.618, 7.27, 4.566], [5.992, 1.919, 10.388], [5.194, 7.05, 2.134], [10.875, 8.476, 8.666], [3.289, 5.736, 0.302], [1.763, 6.674, 9.304], [6.508, 7.625, 4.439], [9.49, 10.543, 10.191], [8.049, 8.938, 8.213], [4.812, 10.151, 9.145], [5.192, 4.952, 4.295], [7.746, 2.992, 1.274], [8.847, 7.698, 10.574], [2.805, 5.334, 2.954], [4.114, 4.955, 9.088], [0.16, 10.531, 6.782], [10.931, 5.588, 0.12], [4.644, 3.024, 7.004], [7.841, 4.186, 9.647], [3.49, 2.526, 0.476], [4.465, 1.482, 4.988], [9.198, 4.003, 7.035], [9.984, 2.527, 10.602], [9.959, 1.498, 2.225], [1.797, 1.936, 2.418], [0.406, 11.053, 3.943], [1.883, 3.873, 10.207], [1.34, 7.796, 6.16], [8.118, 5.116, 4.313], [2.399, 0.864, 6.581], [5.409, 6.998, 10.431], [10.963, 4.197, 8.702], [8.859, 1.732, 8.292], [5.824, 9.919, 0.598], [2.238, 3.361, 7.516]], "Sr": [[2.783, 10.432, 4.557], [7.783, 1.549, 3.345], [2.47, 7.549, 1.932], [7.719, 9.339, 5.749], [7.094, 6.54, 8.759], [7.314, 8.1, 1.437], [0.447, 4.354, 5.986], [1.281, 4.325, 1.686], [4.225, 3.066, 3.057], [10.543, 9.969, 1.953], [7.066, 0.013, 9.286]]}}, "structure_relaxed_by_dft": {"cubic_cell_side_angstrom": 11.055, "positions_angstrom": {"Al": [[4.99, 6.04, 0.77], [1.218, 2.969, 8.848], [10.674, 0.508, 5.441], [0.231, 7.627, 4.643], [1.444, 0.109, 7.792], [3.711, 4.432, 7.495], [9.531, 5.538, 3.241], [1.359, 8.4, 9.783], [5.682, 1.895, 6.176], [8.167, 1.466, 6.718], [0.01, 8.738, 6.934], [3.151, 2.347, 6.063], [7.936, 4.35, 5.985], [0.289, 1.649, 3.326], [9.458, 2.897, 1.222], [4.971, 7.906, 3.664], [10.576, 0.879, 10.238], [4.318, 9.687, 10.742], [4.872, 1.329, 0.488], [3.16, 7.519, 6.325], [9.325, 8.954, 9.401], [0.823, 5.304, 9.786], [2.227, 1.186, 0.876], [5.803, 10.479, 2.29], [10.174, 7.07, 0.521], [9.226, 3.438, 8.799], [3.662, 6.772, 9.675], [3.783, 9.356, 8.02], [6.519, 5.923, 4.791], [6.848, 3.401, 10.885], [3.7, 4.114, 10.63], [3.456, 5.346, 4.574]], "O": [[3.1, 8.403, 10.622], [6.611, 0.614, 6.933], [5.487, 1.153, 2.132], [10.057, 4.112, 2.358], [9.364, 6.912, 2.101], [0.902, 8.502, 3.331], [10.986, 2.23, 4.978], [3.735, 9.267, 6.297], [9.968, 8.369, 5.613], [3.219, 5.69, 6.381], [0.775, 0.451, 0.343], [2.723, 3.619, 4.926], [5.425, 4.354, 0.431], [7.252, 2.711, 5.693], [0.719, 1.299, 8.887], [10.867, 5.96, 4.305], [3.91, 7.584, 8.077], [8.937, 0.475, 5.512], [7.424, 10.203, 2.891], [2.083, 9.743, 8.616], [0.42, 8.288, 0.286], [4.583, 9.528, 3.127], [3.549, 0.074, 0.458], [6.816, 5.592, 6.501], [3.614, 7.267, 4.556], [5.988, 1.927, 10.38], [5.2, 7.043, 2.136], [10.871, 8.464, 8.664], [3.295, 5.743, 0.292], [1.769, 6.673, 9.295], [6.498, 7.625, 4.443], [9.5, 10.545, 10.186], [8.049, 8.942, 8.213], [4.804, 10.159, 9.133], [5.187, 4.942, 4.296], [7.736, 2.987, 1.276], [8.856, 7.701, 10.576], [2.796, 5.333, 2.95], [4.117, 4.961, 9.085], [0.145, 10.525, 6.792], [10.946, 5.591, 0.122], [4.646, 3.025, 7.006], [7.848, 4.195, 9.659], [3.491, 2.535, 0.498], [4.465, 1.482, 4.992], [9.201, 4.074, 7.063], [9.983, 2.522, 10.611], [9.955, 1.498, 2.233], [1.81, 1.915, 2.446], [0.395, 11.049, 3.955], [1.901, 3.872, 10.202], [1.33, 7.785, 6.163], [8.12, 5.119, 4.317], [2.384, 0.865, 6.577], [5.416, 7.01, 10.429], [10.973, 4.179, 8.722], [8.856, 1.752, 8.277], [5.826, 9.921, 0.586], [2.247, 3.356, 7.517]], "Sr": [[2.796, 10.469, 4.527], [7.773, 1.552, 3.35], [2.464, 7.543, 1.932], [7.713, 9.33, 5.751], [7.104, 6.536, 8.755], [7.311, 8.097, 1.419], [0.446, 4.369, 6.006], [1.282, 4.303, 1.683], [4.226, 3.065, 3.063], [10.522, 9.959, 1.97], [7.065, 0.008, 9.286]]}}, "run_times": ["melt and quench on the learned potential PET-MAD-S 1.6 (with VASP's single points, to correct its pressure), 6 runs (97 to 102 atoms): 4,958 to 7,842 s each on 4 vCPUs (AMD EPYC, Intel Xeon).", "r²SCAN+rVV10 relaxation in VASP, 6 runs (97 to 102 atoms): 307 to 474 s each on 16 vCPUs (AMD EPYC).", "r²SCAN response to a field in VASP, 4 runs (97 to 102 atoms): 677 to 1,333 s each on 16 vCPUs (AMD EPYC, Intel Xeon).", "r²SCAN+rVV10 force constants in VASP, 4 runs (97 to 102 atoms): 432 to 881 s each on 16 vCPUs (AMD EPYC, Intel Xeon).", "r²SCAN+rVV10 elastic constants in VASP, 6 runs (97 to 102 atoms): 624 to 979 s each on 16 vCPUs (AMD EPYC, Intel Xeon).", "HSE06 levels in VASP, 4 runs (97 to 102 atoms): 143 to 194 s each on 16 vCPUs (AMD EPYC).", "r²SCAN optical spectrum in VASP, 4 runs (97 to 102 atoms): 350 to 749 s each on 16 vCPUs (AMD EPYC, Intel Xeon)."]}